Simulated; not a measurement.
{"subject": "Diffusion of one Cu adatom on Ru(0001) under 3% of biaxial tension", "series": ["Adatoms on Ru(0001) under 3% of biaxial tension, in which the adatom changes", "Cu adatoms on Ru(0001), under strain, in which the biaxial strain changes"], "substrate": "The cell has Ru₆₄ and one adatom, in 11.11 × 11.11 Å at 60°, and is 21.9 Å high. It was cut from the hcp crystal (a = 2.697 Å in r²SCAN+rVV10, and r²SCAN+rVV10's c/a of 1.577), with close-packed rows along x, and its lowest 32 atoms are held. The clean slab was relaxed in each semilocal method, also from one random shake, which found nothing lower by over 0.02 eV. No other reconstruction was tried, whatever the real face does.", "method": {"r²SCAN+rVV10": "Plane-wave PAW in the DFT code, with a cutoff of 450 eV (the middle of a smooth one), 3 × 3 k-points centred on Γ, Gaussian smearing of 0.15 eV extrapolated to zero, and a dipole correction. Sites and saddles were run without spin, unless a test of each found a lower magnetic state. Each site and saddle is converged to 0.03 eV/Å on DFT's own forces, and each saddle's DFT curvature along its path is negative or nearly zero, unless a doubt says otherwise. Forces had an SCF tolerance of 1e-6 eV an atom, which is looser than the default. Each energy had the default, and the program's search for lower electronic states.", "PBEsol": "Converged in the same way at its own lattice constant (-0.2%), with a cutoff of 420 eV. Its points began at r²SCAN+rVV10's, and it had no search of its own for other sites or paths.", "RPBE": "Converged in the same way at its own lattice constant (+1.4%), with a cutoff of 420 eV. Its points began at r²SCAN+rVV10's, and it had no search of its own for other sites or paths.", "search": "The learned potential PET-MAD-S v1.6.0, corrected to this case's 13 r²SCAN+rVV10 points, proposed the structures. From 6 unlike places it found 2 sites and traced 2 paths between sites, and 4 exchanges with one surface atom, of which DFT followed the lowest if it came within about 0.6 eV of the hops. Every energy here is DFT's, but which sites a saddle joins, and the stability of each point in other directions, rest on that corrected potential. An exchange that DFT didn't follow can still end far below the adatom's lowest site.", "left_out": "The energies have no zero-point or thermal part, and no spin–orbit coupling. The cell is neutral, and the surface has no defects but those named."}, "known_errors": ["No measurement on a strained, capped, alloyed or partly covered metal was compared. Against 87 measured barriers on flat faces, mostly of metals, r²SCAN+rVV10's median error is 26% (0.08 eV), more often too high than too low, which misses our mark of 20%. Between cases that share an adatom or a substrate and differ by over 0.1 eV, it has the right order in 169 of 186 pairs, with a mean error of 47% of the mean difference. The measurements have errors too, and those of different laboratories sometimes differ severalfold. On the 67 that all three have, the median errors are 25% in r²SCAN+rVV10, 26% in PBEsol and 19% in RPBE.", "Against 26 measured adsorption energies of metal atoms, nearly all on metals, r²SCAN+rVV10's median error is 26% (0.53 eV; always guessing the measured median gives 15%), and it binds too strongly in 21. That misses our mark of 10%.", "A harder search from other starts, begun on another potential, was made for 24 random cases of this sort. It changed none of 31 barriers by over 0.03 eV, and 2 more had a value in only one of the searches. Rearranged structures are only met by chance, and it met one over 0.1 eV below the usual search's lowest in 1 of those cases. In one its lowest site was 1.6 eV (20%) higher.", "In 15 random cases on flat metals, two more layers with a finer k-mesh and more vacuum changed barriers by a mean of 0.01 eV (2% of their mean size) and at most 0.03 eV, and adsorption energies by a mean of 0.04 eV (1% or less of their mean size) and at most 0.14 eV. In 1 case the larger cell gave no barrier. In one more the two cells' lowest sites were unlike structures, 2.8 eV apart.", "In 11 random cases on flat metals, a wider cell changed barriers by a mean of 0.01 eV (3% of their mean size) and at most 0.07 eV, and adsorption energies by a mean of 0.04 eV (1% of their mean size) and at most 0.11 eV. In one more the two cells' lowest sites were unlike structures, 1.1 eV apart."], "meanings": "An adsorption energy is from the clean slab and the free atom, and is negative where the atom binds. A barrier for hopping is the highest saddle on the lowest route that was found from the adatom's lowest site to a copy of it, less that site's energy. A structure counts as rearranged, and not as a site, if an atom of the slab has left its place, or if the adatom lies over 2 Å below where it would touch the slab from above (by covalent radii).", "energies_eV": {"barrier for hopping, in the easiest direction": {"r²SCAN+rVV10": 0.162, "PBEsol": 0.159, "RPBE": 0.119}, "adsorption energy": {"r²SCAN+rVV10": -3.7, "PBEsol": -3.676, "RPBE": -2.821}}, "agreement_between_methods": ["The barrier for hopping spans 0.043 eV among these 3 methods, or 29% of their mean size.", "The adsorption energy spans 0.879 eV among these 3 methods, or 26% of their mean size.", "They agree on the sign of each energy that more than one of them gives."], "rates_per_second": {"about": "At 25, 100, 250 and 400 °C, for crossing one copy of that saddle from the site that its barrier counts from, by transition-state theory with no tunnelling or recrossing. Every method takes r²SCAN+rVV10's prefactors, which treat the adatom alone, on a held slab, as a quantum harmonic oscillator. The prefactors haven't been checked against measurements, and an error of 0.1 eV in a barrier changes a rate 49-fold at 25 °C and 5.6-fold at 400 °C.", "hopping, in the easiest direction": {"prefactor": "2.4e12, 2.4e12, 2.4e12, 2.4e12 (from vibrations of 3.0, 3.0 and 5.4 THz at the site, and 3.5 and 5.6 THz across the saddle)", "note": "The barrier is under 3 kT from 250 °C in RPBE, and from 400 °C in r²SCAN+rVV10 and PBEsol. The motion is then no longer by separate hops, and the rate is only a scale.", "r²SCAN+rVV10": "4.5e9, 1.6e10, 6.7e10, 1.5e11", "PBEsol": "5.0e9, 1.7e10, 7.2e10, 1.6e11", "RPBE": "2.4e10, 6.0e10, 1.7e11, 3.1e11", "fastest_over_slowest": "5.3, 3.8, 2.6, 2.1"}}, "routes_in_r²SCAN+rVV10": {"barrier for hopping, in the easiest direction": "Routes of this height span the whole plane. On the corrected potential one of them has 2 moves, of 1.6 and 1.6 Å, and advances by (-2.8, 0.0) Å."}, "sites_and_saddles_in_r²SCAN+rVV10": {"lowest site": {"place": "an hcp hollow (above an atom of the second layer)", "nearest_neighbours_A": "3 Ru at 2.48", "height_over_the_clean_slab's_outermost_atom_A": 1.8, "most_displaced_atom_of_the_slab": "Ru, by 0.12 Å", "adatom's_Bader_charge_e": 0.03, "adatom's_Hirshfeld_moment_muB": 0.0, "change_in_the_work_function_eV": -0.17, "atoms_around_the_adatom_A": "Cu 0.00 0.00 0.00; Ru 1.49 -0.86 -1.78; Ru 0.00 1.72 -1.78; Ru -1.49 -0.86 -1.78; Ru 2.77 1.60 -1.79; Ru 0.00 -3.20 -1.80; Ru -2.77 1.60 -1.79; Ru 0.00 0.00 -3.78"}, "saddle of the hop": {"energy_over_the_lowest_site_eV": 0.162, "place": "a bridge", "nearest_neighbours_A": "2 Ru at 2.43", "height_over_the_clean_slab's_outermost_atom_A": 1.91, "most_displaced_atom_of_the_slab": "Ru, by 0.10 Å", "adatom's_Bader_charge_e": 0.04, "adatom's_Hirshfeld_moment_muB": 0.0, "change_in_the_work_function_eV": -0.23, "adatom's_rough_share_of_the_motion_along_the_path": 0.98, "atoms_around_the_adatom_A": "Cu 0.00 0.00 0.00; Ru -0.68 -1.33 -1.92; Ru 0.81 1.25 -1.92; Ru -1.97 1.14 -1.88; Ru 2.15 -1.24 -1.89; Ru 0.78 -0.45 -3.91; Ru -3.38 -1.25 -1.91; Ru -0.60 3.56 -1.91"}, "other site 1": {"energy_over_the_lowest_site_eV": 0.089, "place": "an fcc hollow (above no atom of the second layer)", "nearest_neighbours_A": "3 Ru at 2.51", "height_over_the_clean_slab's_outermost_atom_A": 1.89, "most_displaced_atom_of_the_slab": "Ru, by 0.06 Å", "adatom's_Bader_charge_e": 0.03, "adatom's_Hirshfeld_moment_muB": 0.0, "change_in_the_work_function_eV": -0.22, "atoms_around_the_adatom_A": "Cu 0.00 0.00 0.00; Ru 0.00 -1.66 -1.88; Ru 1.44 0.83 -1.88; Ru -1.44 0.83 -1.88; Ru 2.77 -1.60 -1.88; Ru -2.77 -1.60 -1.88; Ru 0.00 3.20 -1.88"}}, "clean_surface": {"work_function_eV": {"r²SCAN+rVV10": 4.99, "PBEsol": 5.04, "RPBE": 4.7}, "top_layer's_d_band_centre_from_the_Fermi_level_eV": {"r²SCAN+rVV10": {"Ru": -1.47}}}, "free_atom": {"moment_muB": {"r²SCAN+rVV10": 1.0, "PBEsol": 1.0, "RPBE": 1.0}}, "run_times": ["r²SCAN+rVV10 relaxation of a bulk metal in the DFT code (2 atoms): 12 s on 8 vCPUs (AMD EPYC).", "r²SCAN+rVV10 relaxation of a clean slab (64 atoms): 934 s on 16 vCPUs (AMD EPYC).", "search for sites and paths on the learned potential PET-MAD-S v1.6.0 (65 atoms): 156 s on 8 vCPUs (Intel Xeon).", "r²SCAN+rVV10 single points that steer the search in the DFT code, 2 runs (65 atoms): 48 to 125 s each on 16 vCPUs (AMD EPYC).", "search for sites and paths on the learned potential PET-MAD-S v1.6.0, corrected to the DFT points so far, 2 runs (65 atoms): 168 to 204 s each on 8 vCPUs (AMD EPYC).", "r²SCAN+rVV10 points that settle a minimum, and its search for lower states, in the DFT code, 2 runs (65 atoms): 886 to 4,147 s each on 16 vCPUs (AMD EPYC, Intel Xeon).", "r²SCAN+rVV10 points that settle a saddle, and its search for lower states, in the DFT code (65 atoms): 4,672 s on 16 vCPUs (Intel Xeon).", "r²SCAN+rVV10 single point of a clean slab, with the search for lower states, in the DFT code (64 atoms): 1,175 s on 16 vCPUs (AMD EPYC).", "r²SCAN+rVV10 states of a free atom in the DFT code (1 atoms): 31 s on 8 vCPUs (AMD EPYC).", "r²SCAN+rVV10 single points for the adatom's vibrations in the DFT code, 2 runs (65 atoms): 192 to 387 s each on 16 vCPUs (AMD EPYC, Intel Xeon).", "PBEsol relaxation of a bulk metal in the DFT code (2 atoms): 8 s on 8 vCPUs (AMD EPYC).", "PBEsol relaxation of a clean slab, 2 runs (64 atoms): 25 to 280 s each on 16 vCPUs (AMD EPYC).", "PBEsol single point of a clean slab, with the search for lower states, in the DFT code (64 atoms): 391 s on 16 vCPUs (AMD EPYC).", "PBEsol states of a free atom in the DFT code (1 atoms): 11 s on 8 vCPUs (AMD EPYC).", "PBEsol points that settle a minimum, and its search for lower states, in the DFT code, 2 runs (65 atoms): 452 to 570 s each on 16 vCPUs (AMD EPYC 9755, Intel Xeon).", "PBEsol points that settle a saddle, and its search for lower states, in the DFT code (65 atoms): 403 s on 16 vCPUs (Intel Xeon 6975P-C).", "RPBE relaxation of a bulk metal in the DFT code (2 atoms): 8 s on 8 vCPUs (AMD EPYC).", "RPBE relaxation of a clean slab, 2 runs (64 atoms): 18 to 343 s each on 16 vCPUs (AMD EPYC).", "RPBE single point of a clean slab, with the search for lower states, in the DFT code (64 atoms): 341 s on 16 vCPUs (AMD EPYC).", "RPBE states of a free atom in the DFT code (1 atoms): 11 s on 8 vCPUs (AMD EPYC).", "RPBE points that settle a minimum, and its search for lower states, in the DFT code, 2 runs (65 atoms): 293 to 474 s each on 16 vCPUs (AMD EPYC, AMD EPYC 9755).", "RPBE points that settle a saddle, and its search for lower states, in the DFT code (65 atoms): 789 s on 16 vCPUs (AMD EPYC)."]}